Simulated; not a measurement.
{"formula": "TiCuGaGe", "space_group": "P4/nmm", "property": "Bader charges", "method": {"name": "r²SCAN, with Bader's analysis of the density", "program": "our DFT code", "known_error": "In our tests on over 100 crystals, our DFT code's and VASP's mean charges of an element differed by 0.01 e in the median, and by about 0.3 e at most, in perchlorates, where our DFT code's match a calculation with all the electrons."}, "notes": ["A Bader charge is not an oxidation state: in a salt it's usually smaller, and in an alloy it also counts how the atoms share the space.", "Our own script averages the atoms' charges, and gives any maximum of the density on a bond between two like atoms of a non-metal or metalloid to those atoms.", "Electrons between the atoms, as in an electride, count as an atom's unless the density has a maximum there."], "structure": {"origin_choice": 2, "cell": {"a": 3.693, "c": 8.653}, "sites": [["Ti", "2c", 0.25, 0.25, 0.2505], ["Cu", "2a", 0.75, 0.25, 0], ["Ga", "2b", 0.75, 0.25, 0.5], ["Ge", "2c", 0.25, 0.25, 0.8022]], "relaxed_in": "r²SCAN", "starting_structure": "a calculated one from the Alexandria database"}, "values": {"mean_charges_e": {"Ti": 1.31, "Cu": -0.22, "Ga": -0.33, "Ge": -0.76}, "mean_basin_volumes_Å3": {"Ti": 10.7, "Cu": 12.7, "Ga": 17.2, "Ge": 18.4}}, "ground_state": {"method": "r²SCAN", "program": "our DFT code", "energy_above_hull_meV_per_atom": 50, "magnetic_order": "none"}, "run_times": {"this_property": ["Our DFT code, r²SCAN single point with Bader charges (8 atoms, 726 k-points): 30 s on 4 vCPUs (Intel Xeon)."]}}